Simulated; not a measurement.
{"formula": "MnFe2Zn6", "space_group": "C2/m", "property": "plasma frequency and Fermi velocity", "method": {"name": "r²SCAN", "program": "The DFT code and BoltzTraP2 26.3.1", "known_error": "In our tests on 28 metals, its plasma frequencies missed the measured ones by 13% in the median and were mostly too high, most of all in the magnets Fe and FeSn, at 1.7 and 2.6 times the measured."}, "notes": ["BoltzTraP2 interpolated the bands from 3770 irreducible k-points. The sums over the Fermi surface are at 300 K, without spin–orbit coupling. The plasma frequency is Drude's, unscreened. All electrons are taken to have one mean free path λ, which isn't calculated. Correlations that make electrons heavier are left out.", "These are the figures of the magnetic order that is given, and can change much with that order.", "The remaining notes are on the crystal's structure and ground state.", "r²SCAN puts the magnetic metals Cr, Fe and Co too low in energy beside many of their compounds, so one that has been made can seem unstable, most of all where that element is among its competing phases.", "r²SCAN can give a metal moments that are too large, or that the real one lacks, and can choose the wrong order."], "values": {"plasma_frequency_eV": 6.07, "rms_fermi_velocity_1e5_m_per_s": 7.7, "resistivity_times_mean_free_path_1e-16_ohm_m2": 12.1, "lowest_plasma_frequency_eV": 5.67, "highest_plasma_frequency_eV": 6.36, "resistivity_times_mean_free_path_along_best_axis_1e-16_ohm_m2": 10.9, "resistivity_times_mean_free_path_along_worst_axis_1e-16_ohm_m2": 13.7, "spin_polarisation_of_current_percent": 70}, "structure": {"cell": {"a": 9.069, "b": 4.194, "c": 7.774, "beta": 125.24}, "sites": [["Mn", "2a", 0, 0, 0], ["Fe", "4i", 0.2239, 0, 0.9017], ["Zn", "4i", 0.1065, 0, 0.4401], ["Zn", "4i", 0.3334, 0, 0.3192], ["Zn", "4i", 0.4412, 0, 0.7815]], "relaxed_in": "r²SCAN", "starting_structure": "a calculated one from the Alexandria database"}, "ground_state": {"method": "r²SCAN", "program": "dft", "energy_above_hull_meV_per_atom": 60, "magnetic_order": "ferromagnetic"}, "notes_on_the_results": {"notes": ["The plasma frequency is 6.36 eV along b, 6.16 at 3° from the normal to the ab plane and 5.67 at 3° from a, with a root mean square of 6.07.", "The resistivity times λ is 10.9 × 10⁻¹⁶ Ω m² along b, 11.9 at 17° from c and 13.7 at 17° from the normal to the bc plane, with a harmonic mean of 12.1.", "The mean plasma frequency is 5.60 eV for the majority spin and 2.35 eV for the minority spin, which add in squares. In these sums the two spins have 0.14 and 0.18 states per eV and atom, with root-mean-square velocities of 10.8 and 3.95 × 10⁵ m/s. With one relaxation time, the current's spin polarisation is 70%, in favour of the majority spin."]}, "run_times": {"this_property": ["r²SCAN single point with band energies, 12 runs (9 atoms, 768 k-points, spin-polarised): from 21 s (bands at 182 k-points) to 41 s (bands at 754 k-points) on 16 vCPUs (AMD EPYC), summing to 6.1 min.", "BoltzTraP2, band interpolation and Boltzmann transport, 3 runs (9 atoms, 11 bands): from 17 s (182 irreducible k-points) to 34 s (1,277 irreducible k-points) on 4 vCPUs (AMD EPYC), summing to 72 s.", "BoltzTraP2, band interpolation and Boltzmann transport (9 atoms, 11 bands, 3,770 irreducible k-points): 45 s on 32 vCPUs (AMD EPYC).", "Together these used 2.1 vCPU-hours."]}}